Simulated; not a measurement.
{"formula": "BaMg5Sb4", "space_group": "P-3m1", "property": "refractive index and optical absorption", "method": {"name": "r²SCAN+rVV10 by independent particles, moved to HSE06's gap, without excitons, local fields, phonons or spin–orbit coupling", "program": "dft", "known_error": "In our tests on 54 crystals with direct gaps over 1.2 eV, it missed the refractive index measured below the gap by 3% on average, while Abbe numbers were about a quarter too high, and absorption near the edge was often only half the measured."}, "notes": ["If p, d or f levels of Sb form a band edge, spin–orbit coupling mixes them, which can brighten a weak or forbidden transition, though not one that parity forbids, and can shrink the spread between polarisations.", "Coordinates of k are in the reciprocal axes of the conventional cell.", "The remaining notes are on the crystal's structure and ground state.", "Without spin–orbit coupling, a narrow gap in r²SCAN+rVV10 of a compound of Sb, Te, Hg or Tl can be too wide as well as too narrow.", "With spin–orbit coupling a gap in r²SCAN+rVV10 is usually too narrow, so it needn't be nearer the real one than the gap without."], "caution": "Some of these results are doubtful; see the notes after them.", "values": {"refractive_index_at_long_wavelengths": 3.19, "electronic_permittivity": 10.2, "refractive_index_at_589_nm": 4.0, "refractive_index_at_589_nm_by_polarisation": {"across c": 3.89, "along c": 4.23}, "birefringence_at_long_wavelengths": 0.126, "birefringence_at_589_nm": 0.339, "abbe_number": null, "onset_of_direct_absorption_at_1_per_μm_eV": 1.79, "onset_above_band_gap_eV": 0.98, "onset_of_direct_absorption_at_10_per_μm_eV": 2.22, "direct_absorption_at_589_nm_per_μm": 8.0, "efficiency_of_an_ideal_solar_cell_0.5_μm_thick_by_direct_absorption_percent": 9.3}, "structure": {"cell": {"a": 4.663, "c": 15.387}, "sites": [["Ba", "1a", 0, 0, 0], ["Mg", "1b", 0, 0, 0.5], ["Mg", "2d", "1/3", "2/3", 0.2043], ["Mg", "2d", "1/3", "2/3", 0.6673], ["Sb", "2d", "1/3", "2/3", 0.394], ["Sb", "2d", "1/3", "2/3", 0.8554]], "relaxed_in": "r²SCAN+rVV10", "starting_structure": "a calculated one, made by putting other elements into a structure from the Materials Project or the Crystallography Open Database and relaxing it with the learned potential PET-OMat"}, "ground_state": {"method": "r²SCAN+rVV10", "program": "dft", "energy_above_hull_meV_per_atom": 12, "magnetic_order": "none"}, "notes_on_the_results": {"notes": ["Every transition is moved up by 0.14 eV, which makes the least direct gap 1.71 eV, as in HSE06. The band gap in HSE06 is 0.81 eV, and without phonons nothing is absorbed between the two.", "The transition across r²SCAN+rVV10's least direct gap, at a point near k = (0, 0.44, 0.36), is weak: its Kane energy 2|p|²/m is 0.02 eV, as a mean over polarisations (0.03 across c and 0.00 along c). The first transition at that point whose mean Kane energy is 1 eV or more lies 0.85 eV higher.", "Some polarisation reaches 1 per μm at 1.76 eV, and at 1.88 eV all of them do, a spread of 0.12 eV. By axis, it is first reached at 1.88 eV across c and 1.76 eV along c.", "Up to 9 eV, the mean ε₂, smoothed, has a peak of 21 at 3.7 eV.", "Light of 589 nm lies above the direct gap, so the index there is the real part of a complex one, which we haven't tested and which can change fast with the wavelength. The mean index rises by 0.3543 from 656 to 486 nm, for an Abbe number of 8.5, which doesn't count, since the crystal absorbs at or near those wavelengths.", "Sunlight (AM1.5G) offers 53.7 mA/cm² above the band gap of 0.81 eV, of which a film 500 nm thick on a mirror, with no reflection at its front, absorbs 20.0. With only the radiative loss of a perfect absorber with that gap, a film's efficiency would be 9.3%. That counts only direct absorption. With so indirect a gap a real film also absorbs with a phonon's help, as silicon does, and could be far more efficient.", "Spin–orbit coupling, which is left out, narrows the least direct gap by 0.17 eV, and may move the onsets by as much. The absorption at 589 nm could then be much stronger.", "The onsets share the error of HSE06's gap. In our tests on 27 semiconductors to which it gave under 1 eV, HSE06 missed the measured gap by 0.2 eV on average."]}, "run_times": {"this_property": ["HSE06 single point with band energies (10 atoms, 72 k-points, bands at 1 k-point): 65 s on 16 vCPUs (Intel Xeon).", "r²SCAN+rVV10 single point with independent-particle optics, 2 runs (10 atoms, 144 k-points): 17 s (1 k-point for the optics, 24 empty bands) and 5.0 min (57 empty bands) on 4 vCPUs (AMD EPYC).", "Together these used 39 vCPU-minutes."]}}